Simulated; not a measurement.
{"formula": "Cu2WO4", "space_group": "P-1", "property": "band gap under pressure", "method": {"name": "r²SCAN, from cells of slightly less and more volume with the shape and atoms relaxed, at 0 K", "program": "dft", "known_error": "In our tests of r²SCAN on nine mostly stiff crystals without moments, the gap's dE/d ln V was on average 1.0 eV from the measured one and its dE/dP 7 meV per GPa, though a soft crystal's error per GPa can be many times that."}, "notes": ["The slopes leave out spin–orbit coupling, which can change them.", "The remaining notes are on the crystal's structure and ground state.", "r²SCAN binds monovalent Cu in oxides too weakly against divalent Cu and the metal, by about 0.1 eV for each Cu atom in our test against measurement. So it makes Cu₂O unstable against CuO and Cu, though the real one is stable.", "r²SCAN puts Cu's and Ag's filled d levels too high, so such a compound's gap is typically 0.8 to 1.5 eV too narrow, and can close."], "caution": "Some of these results are doubtful; see the notes after them.", "values": {"gap_slope_with_pressure_meV_per_GPa": -19.6, "gap_slope_with_log_volume_eV": 0.88, "least_direct_gap_slope_with_log_volume_eV": 0.8, "hydrostatic_bulk_modulus_GPa": 45.0}, "structure": {"cell": {"a": 5.861, "b": 7.892, "c": 8.141, "alpha": 110.18, "beta": 95.09, "gamma": 92.99}, "sites": [["Cu", "1a", 0, 0, 0], ["Cu", "1b", 0, 0, 0.5], ["Cu", "2i", 0.1282, 0.3615, 0.0479], ["Cu", "2i", 0.1429, 0.2423, 0.3368], ["Cu", "2i", 0.2193, 0.7041, 0.4013], ["W", "2i", 0.3476, 0.6381, 0.7748], ["W", "2i", 0.4913, 0.0719, 0.82], ["O", "2i", 0.1342, 0.6644, 0.6026], ["O", "2i", 0.1391, 0.5417, 0.8756], ["O", "2i", 0.2494, 0.0651, 0.6695], ["O", "2i", 0.28, 0.8217, 0.2473], ["O", "2i", 0.2921, 0.9226, 0.9488], ["O", "2i", 0.4196, 0.287, 0.0085], ["O", "2i", 0.4341, 0.1735, 0.2867], ["O", "2i", 0.4892, 0.4537, 0.6582]], "relaxed_in": "r²SCAN", "starting_structure": "a calculated one from the Materials Project"}, "ground_state": {"method": "r²SCAN", "program": "dft", "energy_above_hull_meV_per_atom": 54, "band_gap_eV": 1.3, "band_gap_with_spin_orbit_eV": 1.25, "magnetic_order": "none"}, "notes_on_the_results": {"notes": ["With 2% less and more volume (steps of 0.02 in ln V), and the shape and atoms relaxed, the pressure changes by +1.04 and −0.76 GPa, which is a bulk modulus of 45.0 GPa. Each 1% of volume changes a by 0.06%, b by 0.75% and c by 0.04%, and the angles too.", "The r²SCAN gap changes by −15 meV when squeezed and by +21 meV when stretched, so dE/d ln V is 0.88 eV and dE/dP is −19.6 meV per GPa.", "The least direct gap changes by −13 meV when squeezed and by +19 meV when stretched, so its dE/d ln V is 0.80 eV and its dE/dP is −17.7 meV per GPa.", "A slope of under 1 eV in the volume is within the method's error, so even its sign is unsure.", "The remaining notes are on the crystal's structure and ground state.", "The crystal's relaxation began in space group P1 with 28 atoms in the primitive cell, and ended within 0.03 Å of the higher symmetry of space group P-1.", "Learned potentials relaxed some other structures of this formula and put them higher, and DFT didn't calculate them, so one may still be lower."]}, "run_times": {"this_property": ["r²SCAN relaxation in a fixed cell, 11 runs (28 atoms, 120 k-points): from 31 s (1 step) to 5.5 min (6 steps) on 16 vCPUs (AMD EPYC), summing to 29 min.", "r²SCAN single point with band energies, 3 runs (28 atoms, 36 k-points): from 19 s to 24 s (both of those: bands at 80 k-points) on 16 vCPUs (AMD EPYC), summing to 66 s.", "Together these used 8.1 vCPU-hours."]}}